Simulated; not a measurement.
{"formula": "BaHf(AsO4)2", "space_group": "C2/m", "property": "Raman spectrum", "method": {"name": "harmonic modes at Γ, from force constants, Born charges and Raman tensors by perturbation theory in r²SCAN, with Placzek's formula for a powder's areas at 532 nm and 300 K, off resonance", "program": "The DFT code, with our own scripts for the modes, their symmetries and their areas", "known_error": "In our tests on 40 insulators, half of 110 measured Raman lines were met within 1.4%, and nine in ten within 7%; the line of largest area was the one that is measured strongest in 8 of 10 crystals (whose spectra we took from memory), and no efficiency was set against a measured one."}, "notes": ["Strongest means of largest area. Widths aren't calculated, and a narrow line may stand taller.", "Only a few kinds of bond are examined in naming a mode's motion, so it may also stretch others.", "Wavevectors q are in the reciprocal axes of the conventional cell.", "The values leave out spin–orbit coupling.", "The remaining notes are on the crystal's structure and ground state.", "The gap in r²SCAN is typically 20 to 30% too narrow, by our tests."], "caution": "Some of these results are doubtful; see the notes after them.", "values": {"lines_allowed_by_symmetry": 15, "strongest_line_cm-1": 893, "strongest_line_percent_of_area": 24, "strongest_line_efficiency_1e-9_per_cm_per_sr": 110, "total_efficiency_1e-9_per_cm_per_sr": 430, "lines": [{"frequency_cm-1": 105, "symmetry": "Bg", "area_percent_of_strongest": 5, "kinetic_energy_and_motion": "O 97%; turns AsO₄ groups"}, {"frequency_cm-1": 117, "symmetry": "Ag", "area_percent_of_strongest": 31, "kinetic_energy_and_motion": "O 53%, As 47%; shifts AsO₄ groups"}, {"frequency_cm-1": 154, "symmetry": "Bg", "area_percent_of_strongest": 15, "kinetic_energy_and_motion": "O 53%, As 47%; shifts AsO₄ groups"}, {"frequency_cm-1": 173, "symmetry": "Ag", "area_percent_of_strongest": 17, "kinetic_energy_and_motion": "As 53%, O 47%; shifts AsO₄ groups"}, {"frequency_cm-1": 233, "symmetry": "Bg", "area_percent_of_strongest": 3, "kinetic_energy_and_motion": "O 100%; turns AsO₄ groups"}, {"frequency_cm-1": 298, "symmetry": "Ag", "area_percent_of_strongest": 28, "kinetic_energy_and_motion": "O 77%, As 23%"}, {"frequency_cm-1": 362, "symmetry": "Ag", "area_percent_of_strongest": 30, "kinetic_energy_and_motion": "O 95%; bends AsO₄ groups"}, {"frequency_cm-1": 380, "symmetry": "Bg", "area_percent_of_strongest": 3, "kinetic_energy_and_motion": "O 80%, As 20%; bends AsO₄ groups"}, {"frequency_cm-1": 380, "symmetry": "Ag", "area_percent_of_strongest": 27, "kinetic_energy_and_motion": "O 76%, As 24%; bends AsO₄ groups"}, {"frequency_cm-1": 414, "symmetry": "Bg", "area_percent_of_strongest": 27, "kinetic_energy_and_motion": "O 84%, As 16%; bends AsO₄ groups"}, {"frequency_cm-1": 514, "symmetry": "Ag", "area_percent_of_strongest": 13, "kinetic_energy_and_motion": "O 87%; bends AsO₄ groups"}, {"frequency_cm-1": 795, "symmetry": "Bg", "area_percent_of_strongest": 39, "kinetic_energy_and_motion": "O 86%; stretches As–O antisymmetrically"}, {"frequency_cm-1": 833, "symmetry": "Ag", "area_percent_of_strongest": 45, "kinetic_energy_and_motion": "O 88%; stretches As–O antisymmetrically"}, {"frequency_cm-1": 893, "symmetry": "Ag", "area_percent_of_strongest": 100, "kinetic_energy_and_motion": "O 90%; stretches As–O"}, {"frequency_cm-1": 960, "symmetry": "Ag", "area_percent_of_strongest": 27, "kinetic_energy_and_motion": "O 88%; stretches As–O"}], "optical_modes_by_where_symmetry_allows_them": {"Raman": "9Ag + 6Bg", "infrared": "7Au + 11Bu"}, "mean_electronic_permittivity": 3.04}, "structure": {"cell": {"a": 8.609, "b": 5.567, "c": 7.973, "beta": 93.61}, "sites": [["Ba", "2a", 0, 0, 0], ["Hf", "2c", 0, 0, 0.5], ["As", "4i", 0.3688, 0, 0.7162], ["O", "4i", 0.2328, 0, 0.5562], ["O", "4i", 0.3074, 0, 0.9091], ["O", "8j", 0.0194, 0.252, 0.3083]], "relaxed_in": "r²SCAN", "starting_structure": "a calculated one, made by putting other elements into a structure from the Materials Project or the Crystallography Open Database and relaxing it with the learned potential PET-OMat"}, "ground_state": {"method": "r²SCAN", "program": "dft", "energy_above_hull_meV_per_atom": 0, "magnetic_order": "none"}, "notes_on_the_results": {"notes": ["In the vibration at 893 cm⁻¹, with the largest move of an atom taken as 0.1 Å, the first-order changes of length include +0.02 to +0.12 Å for As–O (1.66 to 1.70 Å long, and changing most at 1.66), −0.03 to −0.02 Å for Hf–O (2.03 to 2.09 Å long) and −0.06 to 0.00 Å for Ba–O (2.79 to 3.30 Å long, and changing most at 2.79).", "For the three strongest lines, the sites with at least 15% of the kinetic energy are: O2 (74%) in the Ag line at 893 cm⁻¹; O3 (56%) and O1 (31%) in the Ag line at 833 cm⁻¹; O3 (85%) in the Bg line at 795 cm⁻¹. An element's sites are numbered in the structure's order.", "The polar mode at 27 cm⁻¹ is so soft that a small error in the forces would move it far.", "Its harmonic spectrum, by frozen waves, has a mode of 42i cm⁻¹ at q = (1, 0, 1/2), so the crystal may distort at 0 K, and all of this is for the undistorted structure."]}, "run_times": {"this_property": ["r²SCAN DFPT Γ-point phonons, permittivity and Born charges with their ground state (12 atoms, 48 k-points, further k-points of its own for the field's response): 36 s on 16 vCPUs (Intel Xeon).", "r²SCAN DFPT Raman tensors and χ⁽²⁾ with their ground state (12 atoms, 18 k-points, 48-point k-mesh for the density and further k-points of its own for the field's response): 70 s on 16 vCPUs (Intel Xeon).", "Together these used 28 vCPU-minutes."]}}